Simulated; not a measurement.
{"formula": "MgHf2", "space_group": "I4/mmm", "property": "plasma frequency and Fermi velocity", "method": {"name": "r²SCAN", "program": "The DFT code and BoltzTraP2 26.3.1", "known_error": "In our tests on 28 metals, its plasma frequencies missed the measured ones by 13% in the median and were mostly too high, most of all in the magnets Fe and FeSn, at 1.7 and 2.6 times the measured."}, "notes": ["BoltzTraP2 interpolated the bands from 264 irreducible k-points. The sums over the Fermi surface are at 300 K, without spin–orbit coupling. The plasma frequency is Drude's, unscreened. All electrons are taken to have one mean free path λ, which isn't calculated. Correlations that make electrons heavier are left out."], "caution": "The crystal's structure or ground state is in some doubt; see the notes after the results.", "structure": {"cell": {"a": 3.059, "c": 14.535}, "sites": [["Mg", "2a", 0, 0, 0], ["Hf", "4e", 0, 0, 0.3231]], "relaxed_in": "r²SCAN", "starting_structure": "a calculated one, made by putting other elements into a structure from the Materials Project or the Crystallography Open Database and relaxing it with the learned potential PET-OMat"}, "values": {"plasma_frequency_eV": 2.85, "rms_fermi_velocity_1e5_m_per_s": 3.78, "resistivity_times_mean_free_path_1e-16_ohm_m2": 27.3, "lowest_plasma_frequency_eV": 2.18, "highest_plasma_frequency_eV": 3.14, "resistivity_times_mean_free_path_along_best_axis_1e-16_ohm_m2": 22.3, "resistivity_times_mean_free_path_along_worst_axis_1e-16_ohm_m2": 49.0}, "ground_state": {"method": "r²SCAN", "program": "dft", "energy_above_hull_meV_per_atom": 18, "magnetic_order": "none"}, "notes_on_the_results": {"notes": ["The plasma frequency is 3.14 eV in the ab plane and 2.18 along c, with a root mean square of 2.85. On their own k-mesh, these sums have 0.49 states per eV and atom at the Fermi level.", "The resistivity times λ is 22.3 × 10⁻¹⁶ Ω m² in the ab plane and 49.0 along c, with a harmonic mean of 27.3.", "The remaining notes are on the crystal's structure and ground state.", "Learned potentials relaxed some other structures of this formula and put them higher, and DFT didn't calculate them, so one may still be lower."]}, "run_times": {"this_property": ["r²SCAN single point with band energies, 3 runs (3 atoms, 675 k-points): from 8 s (bands at 108 k-points) to 13 s (bands at 320 k-points) on 4 vCPUs (AMD EPYC), summing to 32 s.", "BoltzTraP2, band interpolation and Boltzmann transport, 2 runs (3 atoms, 2 bands): 5 s (264 irreducible k-points) and 6 s (108 irreducible k-points) on 4 vCPUs (Intel Xeon).", "Together these used 2.9 vCPU-minutes."]}}